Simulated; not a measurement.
{"formula": "Ba3Zn8In3", "space_group": "Immm", "property": "relaxed structure and formation energy", "method": {"name": "r²SCAN", "program": "dft", "known_error": "On alloys and other crystals with few anions or none in our tests, it missed measured formation enthalpies by 0.05 eV per atom and volumes by 1.5% on average. Its competing phases and elements may have used any of our builds. Put on one zero, their energies agreed within 0.13 meV per atom in nine of ten, but about one magnetic run in fifty ended in another state."}, "notes": ["A learned potential took the relaxation's first steps, and DFT finished it. No distortion of lower symmetry was looked for, except any that an order of spins or orbitals brings, so the crystal may be unstable against one.", "The hull is built from a list of measured and predicted phases of these elements, in the same method. Most of those were relaxed by a learned potential and then loosely by DFT, which in a few left the potential's cell as it was.", "The states at the Fermi level are averaged over about 0.1 eV.", "A label such as Ba1 counts that element's sites, in the structure's order.", "The formation energy is relative to bcc Ba, hcp Zn and tetragonal In.", "Our list of phases has no other structure of this formula, so none was compared."], "values": {"formation_energy_eV_per_atom": -0.246, "energy_above_hull_meV_per_atom": 139, "cohesive_energy_eV_per_atom": 2.04, "band_gap_eV": 0.0, "states_at_fermi_level_per_eV_per_atom": 0.58, "unenhanced_sommerfeld_coefficient_mJ_per_K2_per_mol_of_atoms": 1.36, "density_g_per_cm3": 6.33, "volume_Å3_per_atom": 23.96, "magnetic_order": "none", "dimensions_of_bonding": 3, "is_polar": false, "nearest_neighbours_Å": {"Zn–Zn": 2.67, "Zn–In": 2.81, "In–In": 3.15, "Ba–Zn": 3.35}, "neighbours": {"Ba1": "12 Zn (4 at 3.41 and 8 at 3.63 Å) and 4 In at 3.68 Å", "Ba2": "12 Zn at 3.35 to 3.56 Å and 4 In (2 at 3.53 and 2 at 3.73 Å)", "Zn1": "3 Zn (2 at 2.71 and 1 at 2.79 Å), 3 In (1 at 3.16 and 2 at 3.26 Å) and 4 Ba (2 at 3.35, 1 at 3.38 and 1 at 3.41 Å)", "Zn2": "4 Zn (1 at 2.67, 2 at 2.71 and 1 at 2.79 Å), 1 In at 2.81 Å and 5 Ba (2 at 3.37, 1 at 3.56 and 2 at 3.63 Å)", "In1": "4 In at 3.15 Å, 4 Zn at 3.16 Å and 4 Ba at 3.73 Å [cuboctahedron]", "In2": "6 Zn (2 at 2.81 and 4 at 3.26 Å, the nearest two 117° apart), 2 In at 3.15 Å and 4 Ba (2 at 3.53 and 2 at 3.68 Å)"}, "lowest_mixture_of_other_formulas": [{"formula": "BaZn5", "space_group": "Cmcm", "share_of_atoms": 0.616, "formation_energy_eV_per_atom": -0.26, "structure_is_from": "the Materials Project"}, {"formula": "BaIn2", "space_group": "Imma", "share_of_atoms": 0.321, "formation_energy_eV_per_atom": -0.655, "structure_is_from": "the Materials Project"}, {"formula": "BaZn13", "space_group": "Fm-3c", "share_of_atoms": 0.062, "formation_energy_eV_per_atom": -0.216, "structure_is_from": "the Materials Project"}], "energy_above_that_mixture_meV_per_atom": 139}, "structure": {"cell": {"a": 4.77, "b": 9.715, "c": 14.476}, "sites": [["Ba", "2a", 0, 0, 0], ["Ba", "4i", 0, 0, 0.3019], ["Zn", "8l", 0, 0.2672, 0.1525], ["Zn", "8l", 0, 0.3628, 0.3346], ["In", "2d", 0.5, 0, 0.5], ["In", "4h", 0, 0.2119, 0.5]], "relaxed_in": "r²SCAN", "before_relaxation": {"source": "a calculated one from the Alexandria database", "space_group": "Immm", "cell": {"a": 4.915, "b": 9.62, "c": 14.671}, "sites": [["Ba", "2a", 0, 0, 0], ["Ba", "4i", 0, 0, 0.302], ["Zn", "8l", 0, 0.2704, 0.151], ["Zn", "8l", 0, 0.362, 0.3323], ["In", "2d", 0.5, 0, 0.5], ["In", "4h", 0, 0.2093, 0.5]]}}, "notes_on_the_results": {"notes": ["No lower state came from starting with parallel spins."]}, "run_times": {"relaxation_and_ground_state": ["The learned potential PET-MAD, first guess at the structure, which DFT may not use (14 atoms): 12 s on 4 vCPUs (AMD EPYC).", "r²SCAN single point, 4 runs (14 atoms): from 10 s (96 k-points, light settings) to 45 s (45 k-points, spin-polarised) on 4 vCPUs, summing to 2.3 min.", "r²SCAN single point (14 atoms, 288 k-points): 8 s on 16 vCPUs (AMD EPYC).", "r²SCAN relaxation (14 atoms, 135 k-points, 8 steps): 15 s on 16 vCPUs (AMD EPYC).", "r²SCAN single point with band energies (14 atoms, 135 k-points, bands at 148 k-points): 16 s on 16 vCPUs (AMD EPYC).", "Together these used 21 vCPU-minutes."]}}